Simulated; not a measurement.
{"formula": "MgZn3Se4", "space_group": "P-43m", "property": "core-level binding energy in X-ray photoemission", "of": {"line": "Se 3d5/2"}, "method": {"name": "HSE06 without the valence electrons' spin–orbit coupling, with a core electron taken out of one atom in a supercell of 32 atoms, and the valence electrons relaxed (ΔSCF)", "program": "dft", "known_error": "In our tests without moments, this calculation in HSE06 put 15 measured lines of elements past Ti too low by 0.4 to 2.8 eV, so only differences between one element's crystals should be set against measurements."}, "notes": ["The hole leaves the supercell charged. The DFT code adds 0.40 eV for its periodic images, with the electrons' permittivity of 5.8 that it gives in r²SCAN.", "Counted from the valence band's top, an energy tells as much of that top as of the atom's charge, and a spectrum that is counted from the Fermi level would lie higher.", "The energies are the calculation's own, with no measured line to set their scale. In the supercell, the DFT code's search for a lower state of the electrons was off. Satellites, vibrations and surfaces are left out.", "The remaining notes are on the crystal's structure and ground state.", "The gap in r²SCAN is typically 20 to 30% too narrow, by our tests."], "values": {"binding_energy_from_the_valence_band_top_eV": 52.31, "counted_from": "the valence band's top"}, "structure": {"cell": {"a": 5.738}, "sites": [["Mg", "1a", 0, 0, 0], ["Zn", "3c", 0, 0.5, 0.5], ["Se", "4e", 0.2562, 0.2562, 0.2562]], "relaxed_in": "r²SCAN", "starting_structure": "an ordered model of a disordered alloy, made by putting other elements into a structure from the Materials Project or the Crystallography Open Database and relaxing it with the learned potential PET-OMat"}, "ground_state": {"method": "r²SCAN", "program": "dft", "energy_above_hull_meV_per_atom": 14, "magnetic_order": "none"}, "notes_on_the_results": {"notes": ["The same calculation in plain r²SCAN gives 53.66 eV. Part of that difference is the core's own, and alike in all of the element's crystals."]}, "run_times": {"this_property": ["HSE06 single point (8 atoms, 32 k-points): 9 s on 16 vCPUs (AMD EPYC).", "r²SCAN DFPT permittivity and Born charges with their ground state (8 atoms, 5×5×5 k-mesh, 5×5×5 k-mesh for the density and further k-points of its own for the field's response): 28 s on 4 vCPUs (AMD EPYC).", "pydefect, image-charge correction: 2 s on 4 vCPUs (AMD EPYC).", "HSE06 ΔSCF core-level binding energy from a ground state and a spin-polarised core-hole run (32 atoms, 2×2×2 k-mesh): 11 min on 16 vCPUs (AMD EPYC).", "r²SCAN single point (8 atoms, 32 k-points): 4 s on 4 vCPUs (AMD EPYC).", "r²SCAN ΔSCF core-level binding energy from a ground state and a spin-polarised core-hole run (32 atoms, 2×2×2 k-mesh): 35 s on 16 vCPUs (AMD EPYC).", "Together these used 3.2 vCPU-hours."]}}